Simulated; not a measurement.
{"title": "Dissociative adsorption, on bare amorphous InGaZnO₄: NH₃ dissociates at a bond to H", "sort": "dissociative adsorption", "process": "Steps of this sort occur in chemical vapour and atomic layer deposition. These molecules and this surface are one of many combinations that were calculated for comparison, and need not be a working process.", "equation": "NH₃ → NH₂* + H*", "notation": "A star marks what is bound to the surface.", "surface": "bare amorphous InGaZnO₄", "molecules": ["NH₃, ammonia"], "series": [{"series": "on several surfaces: NH₃ dissociates at a bond to H", "what_changes": "the surface", "here": "bare amorphous InGaZnO₄"}, {"series": "on bare amorphous InGaZnO₄: HY dissociates at a bond to H", "what_changes": "the molecule HY", "here": "NH₃"}], "method": {"slab": "The slab was cut from a glass that the learned potential PET-MAD-S 1.6 quenched from the melt, and that r²SCAN+rVV10 relaxed to zero stress. Its lower part is held, and carries three split water molecules. That potential placed the water, and annealed the slab, and r²SCAN+rVV10 then chose among several forms. This is one patch of 1.2 nm² of one glass, whose sites differ from each other and from other patches'. For this record DFT relaxed all but the 49 held atoms of the slab's 93 (Ga₁₂In₁₂Zn₁₂H₆O₅₁), in a periodic cell of 10.83 by 10.76 Å at 88° (1.16 nm²) that is 25 Å high. Any DFT that went into making the slab beforehand, as for its lattice constants, was done in our DFT code, another plane-wave PAW code.", "dft": "Plane-wave PAW DFT in VASP 6.6.1, with a cutoff of 500 eV, the Γ point alone, Gaussian smearing of 0.01 eV and a dipole correction. Each gas is one molecule in a box, at the same cutoff. The PAW datasets are VASP's Ga_d, H_GW, In_d, N_GW_new, O_GW_new and Zn_GW, whose projectors are applied in real space on slabs. Structures were converged on r²SCAN+rVV10's own forces, to 0.03 eV/Å unless a doubt says otherwise, by our optimiser, in which a learned potential only chooses the next point. Each energy is then a single point from a fresh start, with its total moment held at a whole number. Where a closed shell on a slab had orbitals that polarise easily, or a narrow gap, a start with opposed moments was tried too, and a triplet if that won, if the gap was narrow or, in r²SCAN+rVV10, if one atom had filled and empty levels close together. A molecule with a small gap was tried at other total moments. Other methods began from r²SCAN+rVV10's moments, and on a slab kept an open shell's total. The lowest state is given, and that search can miss a lower one. The values in HSE06-D3(BJ), rev-vdW-DF2 and RPBE are such single points on r²SCAN+rVV10's structures, and not those methods' own minima or saddles. RPBE has no dispersion term, so can put a state that dispersion binds, as it does a large adsorbed molecule, far too high. Short launches in RPBE start each run, seed its spins, and print the charges of r²SCAN+rVV10's orbitals, which they then hold still. Their energies and forces, of which VASP can warn, aren't used.", "search": "Paths were searched with the potential PET-MAD (PET-MAD-S 1.6, learned from r²SCAN without spin), with D3(BJ) added. From 8 choices of reacting atoms it relaxed 217 poses with the bonds half made, tried to climb from 37 of them to saddles, and drove the bonds from 20 other starts, and found 56 paths, repeats included. The choices were of these sorts: with the molecule's H brought to an O atom bonded to two Ga, and its N to a Zn atom bonded to three O; with the molecule's H brought to an O atom bonded to one Ga and one In, and its N to an In atom bonded to four O, across the bond between those; with the molecule's H brought to an O atom bonded to one Ga and one In, and its N to a Ga atom bonded to four O; with the molecule's H brought to an O atom bonded to two Ga, and its N to a Ga atom bonded to four O, across the bond between those; with the molecule's H brought to an O atom bonded to two Ga and one Zn, and its N to a Zn atom bonded to three O, across the bond between those; with the molecule's H brought to an O atom bonded to three Zn, and its N to a Zn atom bonded to three O, across the bond between those; with the molecule's H brought to an O atom bonded to one Ga and one In, and its N to a Ga atom bonded to four O, across the bond between those; with the molecule's H brought to an O atom bonded to one Ga, one In and one Zn, and its N to a Zn atom bonded to three O, across the bond between those. A second learned potential made 154 further searches for saddles and relaxed 200 poses of the adsorbed gas. 5 of the lowest paths were then tried in DFT. The record gives one that runs downhill from the gas if there is one, and otherwise the lowest, preferring those without side reactions. Each saddle has a negative curvature in DFT, and was followed down on both sides. A lower path, or another reaction altogether, may exist. Any barrier between the gas and the path's start wasn't searched for in DFT.", "zero_point_terms": "They are harmonic, from the vibrations of 11 atoms at and around the reacting bonds, with all the others held. Each is for r²SCAN+rVV10's own states, and needn't suit a method whose value is between others. DFT's are from central differences of 0.03 Å, which soften the turning of an X–H, so that a free H₂'s or HF's reads up to about 200i cm⁻¹. "}, "known_errors": ["This sort of step missed our check against measurements. Against 2 measured activation energies of water's and methanol's sticking on Si(001), with zero-point terms added, r²SCAN+rVV10 was off by 0.45 eV on average (123% of their mean size), and too low in each. On the same structures the error was 0.27 eV (74%) in HSE06-D3(BJ), 0.33 eV (92%) in rev-vdW-DF2, 0.15 eV (40%) in RPBE. An apparent activation energy of sticking is only a rough measure of the saddle's energy from the gas. No precursor was checked. These checks, and any counts of repeated searches, are from calculations in our DFT code, another code. On our DFT code's structures for 81 cases, VASP's barriers and energies differed from that code's by a mean 0.016 eV in r²SCAN+rVV10 (1.4% of their mean size), by 0.009 eV or less in HSE06-D3(BJ) and RPBE (under 1%), and by 0.031 eV in rev-vdW-DF2 (3%). In the 38 quickest of 64 cases that were repeated whole, r²SCAN+rVV10's values differed by a median 0.013 eV (1%). But three of those searches ended with another path or site, and had values up to fourfold, or 1.5 eV, apart.", "In 97 random steps of this kind, searched with one potential, a second search with twice the tries found a path more than 0.1 eV lower, or one with no barrier, in 16, where barriers averaged 0.9 eV. Three slower ones hadn't ended, and neither search can find a mechanism that wasn't among its routes.", "In our DFT code, a finer k-mesh moved barriers and reaction energies by under 0.01 eV on average (under 1%), and by 0.17 eV at most.", "Energies are electronic ones, extrapolated to no smearing, with no zero-point, thermal or entropy terms and no spin–orbit coupling. They hold for this slab and coverage, and the slab's size wasn't varied for this case."], "reacting_bonds": {"site_and_mechanism": "with the molecule's H brought to an O atom bonded to two Ga, and its N to a Zn atom bonded to three O", "bonds_to_form": ["H95–O66", "N94–Zn62"], "bonds_to_break": ["H95–N94"]}, "outcome": "One saddle was found on the path.", "values": [{"quantity": "barrier", "definition": "The energy of the saddle less that of the path's start.", "eV": {"r²SCAN+rVV10": 0.83, "HSE06-D3(BJ)": 0.81, "rev-vdW-DF2": 0.86, "RPBE": 0.9}, "agreement": "The slab's 3 methods with dispersion span 0.05 eV, or 6% of r²SCAN+rVV10's value.", "zero_point_term_to_add_eV": {"r²SCAN+rVV10": -0.06}}, {"quantity": "saddle's energy from the gas", "definition": "The energy of the saddle less that of the reactants apart. It's negative where the saddle lies below the gas's level.", "eV": {"r²SCAN+rVV10": -0.83, "HSE06-D3(BJ)": -0.79, "rev-vdW-DF2": -0.65, "RPBE": -0.2}, "agreement": "The slab's 3 methods with dispersion agree on the sign, and span 0.18 eV, or 22% of r²SCAN+rVV10's value. RPBE, without dispersion, has the same sign as r²SCAN+rVV10.", "zero_point_term_to_add_eV": {"r²SCAN+rVV10": 0.05}}, {"quantity": "reverse barrier", "definition": "The energy of the saddle less that of the path's end.", "eV": {"r²SCAN+rVV10": 0.58, "HSE06-D3(BJ)": 0.61, "rev-vdW-DF2": 0.57, "RPBE": 0.52}, "agreement": "The slab's 3 methods with dispersion span 0.04 eV, or 7% of r²SCAN+rVV10's value.", "zero_point_term_to_add_eV": {"r²SCAN+rVV10": -0.03}}, {"quantity": "adsorption energy", "definition": "The energy of the path's start less that of the reactants apart. It's negative where the gas binds, before it reacts. Places near the reacting sites were searched, and DFT also began from the lowest pose of a separate search over the whole face.", "eV": {"r²SCAN+rVV10": -1.66, "HSE06-D3(BJ)": -1.6, "rev-vdW-DF2": -1.51, "RPBE": -1.1}, "agreement": "The slab's 3 methods with dispersion agree on the sign, and span 0.15 eV, or 9% of r²SCAN+rVV10's value. RPBE, without dispersion, has the same sign as r²SCAN+rVV10.", "zero_point_term_to_add_eV": {"r²SCAN+rVV10": 0.12}}, {"quantity": "reaction energy", "definition": "The energy of the path's end less that of the reactants apart. It's negative where the step releases energy. The product is the minimum in which this path ends, and may not be the lowest.", "eV": {"r²SCAN+rVV10": -1.41, "HSE06-D3(BJ)": -1.4, "rev-vdW-DF2": -1.23, "RPBE": -0.72}, "agreement": "The slab's 3 methods with dispersion agree on the sign, and span 0.18 eV, or 13% of r²SCAN+rVV10's value. RPBE, without dispersion, has the same sign as r²SCAN+rVV10.", "zero_point_term_to_add_eV": {"r²SCAN+rVV10": 0.09}}, {"quantity": "reaction energy to the lowest product found", "definition": "The same equation's energy, to the lowest product of a separate search over sites and conformers, which a learned potential proposed and DFT relaxed. No path to that product was calculated. This case's series take this value. Its route or site, before it relaxed: with the molecule's H brought to an O atom bonded to one Ga, one In and one Zn, and its N to a Zn atom bonded to three O, across the bond between those. In it Zn62 is bonded to O71, N94, O80 and O74; O74 is bonded to H95, Ga70, Zn62 and In64; N94 is bonded to H97, H96, Zn62 and Zn73; H95 is bonded to O74.", "eV": {"r²SCAN+rVV10": -1.63, "HSE06-D3(BJ)": -1.6, "rev-vdW-DF2": -1.47, "RPBE": -1.02}, "agreement": "The slab's 3 methods with dispersion agree on the sign, and span 0.16 eV, or 10% of r²SCAN+rVV10's value. RPBE, without dispersion, has the same sign as r²SCAN+rVV10."}], "rate_constants": {"about": "log₁₀ of rates in s⁻¹ over one saddle at one site, by harmonic transition-state theory. Each takes its method's energies, and r²SCAN+rVV10's quantum vibrations of the atoms that the zero-point terms cover, with those under 50 cm⁻¹ raised to that. The spread is that of the methods with dispersion. It isn't the whole error, since tunnelling, other paths, anharmonic motion and the other atoms' entropy are left out. None is given where a barrier is too low for the theory, or from a molecule that the method binds by under 3kT. They haven't been checked against measurements, and aren't rates of growth or etching.", "tables": [{"of": "From the path's start over the saddle. The molecule can desorb instead, so this doesn't rank gases by how readily they react.", "rates": [{"celsius": 100, "log10_per_second": {"r²SCAN+rVV10": 2.0, "HSE06-D3(BJ)": 2.2, "rev-vdW-DF2": 1.6, "RPBE": 1.1}, "spread_in_decades": 0.6}, {"celsius": 200, "log10_per_second": {"r²SCAN+rVV10": 4.3, "HSE06-D3(BJ)": 4.4, "rev-vdW-DF2": 3.9, "RPBE": 3.5}, "spread_in_decades": 0.5}, {"celsius": 300, "log10_per_second": {"r²SCAN+rVV10": 5.7, "HSE06-D3(BJ)": 5.8, "rev-vdW-DF2": 5.4, "RPBE": 5.1}, "spread_in_decades": 0.4}, {"celsius": 400, "log10_per_second": {"r²SCAN+rVV10": 6.8, "HSE06-D3(BJ)": 6.8, "rev-vdW-DF2": 6.5, "RPBE": 6.2}, "spread_in_decades": 0.3}]}, {"of": "Backwards from the path's end over the saddle.", "rates": [{"celsius": 100, "log10_per_second": {"r²SCAN+rVV10": 5.2, "HSE06-D3(BJ)": 4.8, "rev-vdW-DF2": 5.4, "RPBE": 6.0}, "spread_in_decades": 0.6}, {"celsius": 200, "log10_per_second": {"r²SCAN+rVV10": 6.8, "HSE06-D3(BJ)": 6.5, "rev-vdW-DF2": 6.9, "RPBE": 7.5}, "spread_in_decades": 0.4}, {"celsius": 300, "log10_per_second": {"r²SCAN+rVV10": 7.9, "HSE06-D3(BJ)": 7.6, "rev-vdW-DF2": 8.0, "RPBE": 8.4}, "spread_in_decades": 0.4}, {"celsius": 400, "log10_per_second": {"r²SCAN+rVV10": 8.6, "HSE06-D3(BJ)": 8.4, "rev-vdW-DF2": 8.7, "RPBE": 9.0}, "spread_in_decades": 0.3}]}]}, "notes": ["HSE06-D3(BJ)'s exact exchange is on VASP's coarser grid (PRECFOCK = Fast). "], "states": {"about": "All of these are r²SCAN+rVV10's, unless a key names another method. An atom's number is its place in the cell, and a bonded neighbour is any atom within about 1.3 times the sum of the covalent radii, which at a saddle can be a mere contact. Energies count from the surface before the step, with any arriving gas far away. An imaginary wavenumber is from DFT's curvature along a direction that the optimiser's model gave, so its size is roughly a lower limit. Stiff vibrations are the harmonic ones above 1300 cm⁻¹, of the atoms around the reacting bonds alone. A slab's gap and edges are those of the whole thin slab at its k-points, surface states and underside included, so they aren't the material's own. Where a molecule has no bound empty level, its LUMO is a state of its box. The dipole is the whole cell's, and is positive where its positive end is on top. Bader's charges are from VASP's smooth valence density, in basins that critic2 found, and in tests lay up to 0.23 e from those of our DFT code (about 6% of Si's, and 10% of H's). ", "in_order": [{"state": "the surface before the step", "is": "a minimum", "bonded_neighbours_Å": {"Zn62": "O74 1.87, O71 1.90, O80 1.94", "O66": "Ga81 1.82, Ga83 1.83"}, "bader_charges_e": {"Zn62": 1.25, "O66": -1.18}, "gap_eV": {"r²SCAN+rVV10": 1.92, "HSE06-D3(BJ)": 2.99}, "band_edges_from_the_vacuum_eV": {"r²SCAN+rVV10": {"highest_filled": -7.25, "lowest_empty": -5.33}, "HSE06-D3(BJ)": {"highest_filled": -8.03, "lowest_empty": -5.04}}, "dipole_e_Å": -1.21}, {"state": "the arriving gas", "is": "a molecule of NH₃", "lengths_Å": {"H95–N94": 1.01}, "stiff_vibrations_per_cm": [1663, 1665, 3449, 3570, 3574], "bonded_neighbours_Å": {"N94": "H96 1.01, H95 1.01, H97 1.01", "H95": "N94 1.01"}, "bader_charges_e": {"N94": -1.23, "H95": 0.41}, "homo_lumo_gap_eV": {"r²SCAN+rVV10": 6.21, "HSE06-D3(BJ)": 6.75}}, {"state": "the path's start", "is": "a minimum", "energy_eV": -1.66, "lengths_Å": {"H95–O66": 1.88, "N94–Zn62": 2.04, "H95–N94": 1.04}, "stiff_vibrations_per_cm": [1638, 1672, 3081, 3479, 3545], "bonded_neighbours_Å": {"Zn62": "O74 1.90, O71 1.98, O80 2.06, N94 2.04", "O66": "Ga81 1.84, Ga83 1.86", "N94": "H96 1.02, H97 1.02, H95 1.04, Zn62 2.04", "H95": "N94 1.04"}, "bader_charges_e": {"Zn62": 1.27, "O66": -1.22, "N94": -1.29, "H95": 0.52, "sum over the atoms from the gas": 0.14}, "gap_eV": {"r²SCAN+rVV10": 2.04, "HSE06-D3(BJ)": 3.12}, "dipole_e_Å": -0.65}, {"state": "the saddle", "is": "a saddle", "energy_eV": -0.83, "lengths_Å": {"H95–O66": 0.98, "N94–Zn62": 1.93, "H95–N94": 2.04}, "angles_deg": {"N94–H95–O66": 128, "H95–N94–Zn62": 136}, "stiff_vibrations_per_cm": [1542, 3427, 3466, 3510], "bonded_neighbours_Å": {"Zn62": "O74 1.89, O71 2.04, O80 2.15, N94 1.93", "O66": "H95 0.98, Ga81 1.92, Ga83 2.01", "N94": "H97 1.02, H96 1.02, Zn62 1.93", "H95": "O66 0.98"}, "bader_charges_e": {"Zn62": 1.24, "O66": -1.26, "N94": -1.38, "H95": 0.65, "sum over the atoms from the gas": 0.1}, "gap_eV": {"r²SCAN+rVV10": 1.97, "HSE06-D3(BJ)": 3.04}, "dipole_e_Å": -0.74}, {"state": "the path's end", "is": "a minimum", "energy_eV": -1.41, "lengths_Å": {"H95–O66": 0.96, "N94–Zn62": 2.09, "H95–N94": 3.75}, "stiff_vibrations_per_cm": [1572, 3398, 3505, 3826], "bonded_neighbours_Å": {"Zn62": "O74 1.91, O71 1.98, O80 2.04, N94 2.09", "O66": "H95 0.96, Ga81 1.81", "N94": "H97 1.02, H96 1.02, Ga83 1.93, Zn62 2.09", "H95": "O66 0.96"}, "bader_charges_e": {"Zn62": 1.26, "O66": -1.27, "N94": -1.36, "H95": 0.62, "sum over the atoms from the gas": 0.19}, "gap_eV": {"r²SCAN+rVV10": 1.96, "HSE06-D3(BJ)": 3.05}, "dipole_e_Å": -0.7, "other_bonds_since_the_reactants": "Ga83–N94 formed, and O66–Ga83 parted"}]}, "structures": {"about": "Positions in Å of the reacting groups and the atoms that hold them, with the vacuum along +z. The slab is periodic in its plane, so two bonded atoms may be printed a cell apart. The minima and saddles are r²SCAN+rVV10's.", "the path's start": "Zn62 9.10 0.12 15.82; O66 7.25 -2.75 17.03; O71 7.24 -0.10 15.19; O74 9.42 1.95 15.43; O80 10.39 -1.17 14.88; Ga81 8.32 -3.93 16.12; Ga83 6.79 -1.83 15.48; N94 9.00 -0.59 17.74; H95 8.38 -1.42 17.72; H96 9.88 -0.86 18.16; H97 8.58 0.11 18.35", "the saddle": "Zn62 9.04 0.10 15.91; O66 6.87 -3.21 16.94; O71 7.15 -0.06 15.15; O74 9.41 1.88 15.40; O80 10.41 -1.17 14.86; Ga81 8.31 -4.07 16.00; Ga83 6.82 -1.78 15.53; N94 8.51 -1.04 17.39; H95 7.31 -2.66 17.63; H96 9.27 -1.56 17.82; H97 8.12 -0.47 18.13", "the path's end": "Zn62 9.11 0.07 15.79; O66 7.38 -3.66 17.62; O71 7.74 -0.18 14.38; O74 9.57 1.90 15.50; O80 10.46 -1.20 14.91; Ga81 8.39 -4.14 16.20; Ga83 6.92 -1.53 15.34; N94 7.67 -0.84 16.98; H95 7.32 -4.33 18.30; H96 7.80 -1.59 17.67; H97 7.10 -0.13 17.43"}, "run_times": ["search for the step's paths with the learned potential PET-MAD and D3(BJ) (97 atoms): 4,278 s on 16 vCPUs (AMD EPYC).", "first guesses at the step's saddles with the learned potential PET-MAD and D3(BJ) (97 atoms): 296 s on 16 vCPUs (AMD EPYC).", "searches for saddles and their ends with a learned potential, and not DFT, 3 runs (97 atoms): 15 to 109 s each on one shared H100.", "turning groups about their bonds, with no energies: 2 s on 4 vCPUs (AMD EPYC).", "relaxations with a learned potential, and not DFT, 2 runs (97 atoms): 19 to 58 s each on one shared H100.", "checks of the proposed structures with the learned potential PET-MAD and D3(BJ), 2 runs (97 atoms): 24 to 192 s each on 8 vCPUs (AMD EPYC).", "r²SCAN+rVV10 relaxation in VASP, with the learned potential PET-MAD choosing the steps, 8 runs (93 to 97 atoms): 616 to 2,446 s each on 32 vCPUs (AMD EPYC, Intel Xeon).", "r²SCAN+rVV10 single point in VASP, after a rough start in RPBE, 11 runs (93 to 97 atoms): 539 to 1,562 s each on 32 vCPUs (AMD EPYC, Intel Xeon).", "r²SCAN+rVV10 relaxation of a molecule in VASP, with the learned potential PET-MAD choosing the steps (4 atoms): 134 s on 8 vCPUs (AMD EPYC).", "r²SCAN+rVV10 single point of a molecule in VASP, after a rough start in RPBE (4 atoms): 120 s on 8 vCPUs (AMD EPYC).", "r²SCAN+rVV10 search for saddles and their ends in VASP, with the learned potential PET-MAD choosing the steps (97 atoms): 24,933 s on 32 vCPUs (Intel Xeon).", "search for the lowest product with the learned potential PET-MAD and D3(BJ) (97 atoms): 261 s on 16 vCPUs (Intel Xeon).", "rev-vdW-DF2 single point in VASP, after a rough start in RPBE, 5 runs (93 to 97 atoms): 764 to 1,929 s each on 16 vCPUs (AMD EPYC, Intel Xeon).", "RPBE single point in VASP, after a rough start in RPBE, 5 runs (93 to 97 atoms): 389 to 1,036 s each on 16 vCPUs (AMD EPYC, Intel Xeon).", "HSE06-D3(BJ) single point in VASP, after a rough start in RPBE, 5 runs (93 to 97 atoms): 1,028 to 1,631 s each on 32 vCPUs (AMD EPYC, Intel Xeon).", "rev-vdW-DF2 single point of a molecule in VASP, after a rough start in RPBE (4 atoms): 33 s on 8 vCPUs (Intel Xeon).", "RPBE single point of a molecule in VASP, after a rough start in RPBE (4 atoms): 15 s on 8 vCPUs (Intel Xeon).", "HSE06-D3(BJ) single point of a molecule in VASP, after a rough start in RPBE (4 atoms): 26 s on 8 vCPUs (Intel Xeon).", "r²SCAN+rVV10 force constants by finite differences in VASP, 4 runs (93 to 97 atoms): 6,797 to 15,628 s each on 32 vCPUs (AMD EPYC, Intel Xeon).", "r²SCAN+rVV10 force constants by finite differences in VASP (4 atoms): 578 s on 8 vCPUs (Intel Xeon)."]}